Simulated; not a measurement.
{"fragment": "SiH3Cl", "formula": "SiH3Cl", "face": "CoSi₂(110)", "about": "Part of a network of reactions for the thermal atomic layer deposition of CoSi2 on itself. The slab was cut from the crystal at rev-vdW-DF2's lattice (a = 5.349 Å), and is 7.6 Å thick, with its lowest 60% of atoms held and Co and Si outermost. In rev-vdW-DF2 its surface energy is 16% above that of the lowest face that was tried, (111), at chemical potentials midway between those of the film's equilibria with its two neighbouring solids. In rev-vdW-DF2's tests of this slab with Cl, CO and an adatom, a finer k-mesh than the energies' moved an energy of adsorption by up to 0.03 eV (1.8%), a wider cell (where the site was the same) by 0.02 eV (1.3%), and more held layers by 0.03 eV (1.8%), where the percentages are of those energies' mean size.", "method": "Plane-wave PAW DFT. rev-vdW-DF2 made the structures and vibrations, from starts that learned potentials proposed, and r²SCAN+rVV10, optB88-vdW and RPBE are single points on those structures. optB88-vdW is close kin to rev-vdW-DF2, so their agreement shows little, and RPBE has no dispersion, so it binds large fragments too weakly. A star marks what is adsorbed. Each fragment is alone in its cell on a clean face, where a film that grows is crowded and rough. Energies are electronic, with no zero-point energy unless they say so. The slab is Co30Si60, with its lowest 54 atoms held, in a cell of 1.21 nm² by 25 Å, with a dipole correction. Its k-mesh is 2×2 shifted for structures and 3×3 shifted for energies, which are extrapolated from a Gaussian smearing of 0.2 eV. Each energy had a search for lower electronic states. rev-vdW-DF2's also tested for a magnet, and the other methods have spin only where it found one. Free molecules and solids were relaxed in rev-vdW-DF2 too, in cells and meshes of their own, and each method has one cutoff for them and the slab. Atoms count as bonded within 1.22 times the sum of their covalent radii plus 0.1 Å, and hollows of different stacking aren't told apart. Wavenumbers are with the slab held still, so by the reduced mass the stretch of a bond to one of its atoms is too low, by up to about half where that atom is much the lighter.", "search": "The learned potential PET-MAD relaxed 40 starts, which were made by bringing the free molecule down onto the face, so a form that lies behind a barrier isn't among them. It then tried 16 changes to the lowest. Another learned potential relaxed 96 more starts. DFT relaxed 5 of the proposed structures.", "known_errors": ["Against 9 binding energies of H, O and small molecules on Ru, Rh and Ir, derived from measurements, the mean absolute error was 0.33 eV (29% of the mean size) in rev-vdW-DF2, 0.49 (43%) in r²SCAN+rVV10, 0.33 (29%) in optB88-vdW and 0.29 (25%) in RPBE. In rev-vdW-DF2, all of them were too strong. RPBE's error is mostly that of NH₃ and two alkanes, which it binds too weakly or not at all. In rev-vdW-DF2, 7 differences between them of over 0.2 eV (0.61 on average) were 25% off, and 100% had the right sign. So rev-vdW-DF2 missed our pass mark (0.2 eV and 25%, with differences under 50% off and 85% right in sign). Trends between faces are barely tested. No measured case had a halogen, a precursor or a large ligand, or was on Mo or a compound.", "A random 75 early fragments were searched again, about three times as hard and from another seed. In rev-vdW-DF2 that found a state over 0.1 eV lower (3% of a mean formation energy) in 6 of them, by at most 0.8 eV. The larger ones among them had had about 50 to 65 starts on PET-MAD, where later ones have 112."], "first_starts_that_became_something_else_on_PET-MAD": {"SiH2Cl* + H*": 21}, "adsorption_energy_eV": {"reaction": "SiH3Cl(g) → SiH3Cl*", "rev-vdW-DF2": -0.44, "r²SCAN+rVV10": -0.51, "optB88-vdW": -0.49, "RPBE": 0.16, "range": "0.67 eV, 168% of their mean size (0.07 eV without RPBE)", "signs": "differ, but only by RPBE's"}, "formation_energy_eV": {"reaction": "SiH4(g) + HCl(g) → SiH3Cl* + H2(g)", "rev-vdW-DF2": -1.19, "r²SCAN+rVV10": -1.3, "optB88-vdW": -1.27, "RPBE": -0.52, "range": "0.78 eV, 73% of their mean size (0.11 eV without RPBE)", "signs": "agree"}, "desorption": {"about": "Whole, by detailed balance with an ideal gas, assuming that every collision sticks with no barrier, on 15 sites a nm². It may react sooner. The adsorbate's atoms vibrate harmonically on a rigid slab, with imaginary modes and those under 50 cm⁻¹ raised to that, which understates the entropy of what is loosely bound.", "°C": [200, 300, 400], "rev-vdW-DF2_zero_point_change_on_adsorbing_eV": 0.02, "free_energy_of_adsorption_at_10_Pa_eV": {"rev-vdW-DF2": [0.69, 0.9, 1.12], "r²SCAN+rVV10": [0.61, 0.83, 1.05], "optB88-vdW": [0.64, 0.85, 1.07]}, "log10_rate_constant_per_s": {"rev-vdW-DF2": [11.3, 11.9, 12.3], "r²SCAN+rVV10": [10.5, 11.3, 11.7], "optB88-vdW": [10.8, 11.5, 11.9], "range": [0.8, 0.6, 0.6]}, "unbound_at_this_structure_or_too_weakly_bound_for_a_rate_in": ["RPBE"]}, "in_rev-vdW-DF2": {"bonded": "Cl to 1 Co", "bonds_to_the_slab_Å": {"Cl5–Co(s)": [2.54]}, "own_bonds_Å": {"Si1–H2": 1.49, "Si1–H3": 1.49, "Si1–H4": 1.49, "Si1–Cl5": 2.1}, "bader_charge_e": 0.01, "bader_charges_e": {"Si1": 2.66, "H2": -0.64, "H3": -0.64, "H4": -0.64, "Cl5": -0.73}, "work_function_eV": {"clean": 5.09, "with_it": 4.55}, "d_band_centre_of_the_bonded_atoms_when_clean_eV": -1.17, "largest_move_of_a_slab_atom_Å": 0.13, "wavenumbers_cm-1": "34 49 67 80 115 147 477 612 615 877 901 907 2174 2201 2202", "structure_Å": "Si1 0.00 0.00 3.40; H2 1.05 -0.92 2.90; H3 -0.13 -0.05 4.88; H4 0.18 1.38 2.89; Cl5 -1.84 -0.70 2.65; Co(s) -1.65 -0.64 0.13"}, "doubts": ["Some of these results are doubtful; see the notes after them."], "notes_on_the_results": {"doubts": ["In DFT 2 of its 5 starts didn't stay whole, and the lowest of those became SiH2Cl* + H*, so this minimum may be a high and short-lived one, whose energy is no guide to how strongly the face binds it."]}, "run_times": ["a search for a fragment's poses with the learned potential PET-MAD (95 atoms): 355 s on 16 vCPUs (AMD EPYC).", "relaxations with a learned potential, and not DFT (95 atoms): 12 s on one shared H100.", "rev-vdW-DF2 relaxation of a slab, 6 runs (90 to 95 atoms): 25 to 747 s each on 16 vCPUs (AMD EPYC, Intel Xeon).", "rev-vdW-DF2 single point on a slab, with a search for lower electronic states, 3 runs (90 to 95 atoms): 59 to 470 s each on 16 vCPUs (AMD EPYC, Intel Xeon).", "r²SCAN+rVV10 single point on a slab, with a search for lower electronic states, 2 runs (90 to 95 atoms): 132 to 142 s each on 16 vCPUs (AMD EPYC).", "optB88-vdW single point on a slab, with a search for lower electronic states, 2 runs (90 to 95 atoms): 42 to 154 s each on 16 vCPUs (AMD EPYC, Intel Xeon).", "RPBE single point on a slab, with a search for lower electronic states, 2 runs (90 to 95 atoms): 38 to 52 s each on 16 vCPUs (AMD EPYC, Intel Xeon).", "rev-vdW-DF2 force constants of an adsorbate by finite differences in the DFT code (95 atoms): 446 s on 16 vCPUs (AMD EPYC)."]}